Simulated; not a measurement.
{"material": "amorphous SiO₂/largely crystalline HfO₂ with an oxide layer of 50% La and 50% Na, at 10.9×10¹⁴ cations/cm²", "family": "thinner and thicker dipole layers between amorphous silica and largely crystalline hafnia", "design": {"dopant": "Na", "codopant": "La", "share": 50, "cations": 12}, "added_cations_1e14_per_cm2": {"La": 5.44, "Na": 5.44}, "method": "Learned potentials made this structure. NEP89 quenched the two films, and PET-MAD relaxed them, and then, with every mass set to 25 u, melted the middle of the stack at 5000 K, held it at 3200 K for 4.5 ps, cooled it to 1400 K in 9 ps and then to 100 K, and relaxed it. r²SCAN at 500 eV (PAW, Γ point, dipole correction) then relaxed it for up to 12 steps, towards 0.12 eV/Å. Atoms tagged 0 stayed where the potentials put them, and those tagged 2 moved as one body. The undoped stacks' and crystalline oxides' values were calculated beforehand in the DFT code, with the same PAW files. A threshold shift is the vacuum step of a blank, which is the same stack with a layer of HfO₂, less this stack's. The blank's layer has as many cations as this one. What HSE06 adds to the blank is taken from a blank with eight. No cell was tested for whether bonds still join the silica to the hafnia.", "check_against_measurements": "At this dose the method failed its check. With La, Al and Y, mean shifts from the blank were 0.37 V off, where predicting no shift gives 0.29, though the three came out in the measured order. From the stack with no layer, which wasn't the check's zero, they were 0.20 V off. The measured values were interpolated or scaled from other doses, and the other elements and quantities are unchecked at this one. Measured with La alone, in other stacks: −55 mV for each 10¹⁴/cm² (Suarez-Segovia et al., IEEE Electron Device Letters), and −0.35 V from a cap of unknown dose (Sato et al., VLSI Symposium 2008). No measured shift was compared for Na.", "limits": "There is no silicon channel, gate metal or fixed charge, and the layer was put at the interface by hand. The potentials have no explicit long-range electrostatics. PET-MAD's energies favour large dipoles more than r²SCAN's do, so it probably exaggerates differences between layers. The slab's free faces can set its gap. The melt's height is fixed by an assumed volume for each oxide, which the added thickness mostly repeats.", "note": "This is one small glass. Its step scatters from glass to glass by 0.6 to 1.2 V, depending on the layer, so only the mean of many is a prediction. A state's shares are as the DFT code divides it among the atoms, and another division would give other shares.", "zero_of_the_shifts": "The blank only adds HfO₂ to HfO₂, which should shift nothing, yet its vacuum step lies 0.41 ± 0.05 V from that of the stack with no layer, for an unknown cause. So the zero of these shifts is unsure by about that much, and those from the blank were mostly more negative than the measured ones.", "threshold_shift_of_all_cells_V": {"mean": -1.613, "standard_error": 0.081, "cells": 126, "mean_from_the_stack_with_no_layer": -1.198}, "r2SCAN": {"vacuum_step_hafnia_less_silica_eV": -1.4, "slab_gap_eV": 4.413, "highest_filled_state_shares": {"O": 0.93, "Si": 0.0, "Hf": 0.04, "Na": 0.0, "La": 0.02}, "lowest_empty_state_shares": {"O": 0.42, "Si": 0.0, "Hf": 0.54, "Na": 0.01, "La": 0.03}, "threshold_shift_V": 0.254, "largest_force_left_eV_per_angstrom": 0.264, "dopants": {"La": {"effective_coordination_number": 4.84, "oxygen_bond_angstrom": 2.394, "share_of_its_oxygens_on_Si": 0.5, "share_of_its_oxygens_on_Hf": 0.54}, "Na": {"effective_coordination_number": 4.25, "oxygen_bond_angstrom": 2.379, "share_of_its_oxygens_on_Si": 0.35, "share_of_its_oxygens_on_Hf": 0.7}}, "Si_O_Si_bridges": 43, "oxygens_on_one_Si": 12, "O_O_bonds": 0}, "structure_from_the_learned_potentials": {"cell_angstrom": [10.5, 10.5, 30.0], "elements": "O Si Si O O Si Si O O Si O O Si O O O O O Si O O O O O O O O O Si O O Si O O O Si Si O O O Si O O O Si O O Si O O Si Si Si O Si O O O O Si O O Si Si Si O Si Si O O O O O O Hf O Hf Hf O O O O Hf Hf O Hf O O O O O O Hf Hf O O Hf Hf O O Hf O O Hf Hf O O O O Hf Hf O O Hf O O Hf O O O O O Hf O O Hf O Hf O Hf O O O O Hf O O O Hf O O O O Hf Na O La Na O La La O O Na La O Na La O O La O O Na Na O O O", "tags": "011101000001011010001111010101010000000011110111101000111001010111011001112211222121221112221211221122122221111211211122121212111222221211221121111111111111111111111111", "positions_angstrom": [[0.079, 10.281, 7.731], [7.538, 2.979, 11.769], [7.704, 5.604, 10.666], [0.945, 3.837, 9.934], [1.404, 2.57, 7.527], [6.62, 3.382, 9.147], [5.028, 10.358, 7.096], [2.867, 2.865, 5.417], [10.083, 4.404, 7.751], [9.795, 4.608, 6.14], [2.537, 8.238, 8.5], [7.729, 2.714, 10.166], [1.362, 2.436, 5.906], [0.366, 10.022, 14.954], [4.511, 0.472, 10.958], [9.0, 10.304, 5.572], [8.042, 7.21, 10.971], [5.268, 10.115, 8.675], [1.043, 3.939, 8.327], [8.203, 4.44, 5.788], [8.571, 9.133, 9.146], [5.785, 6.386, 11.531], [8.928, 9.563, 11.737], [0.739, 9.02, 10.166], [4.459, 1.349, 6.792], [0.51, 8.658, 12.629], [0.972, 0.906, 5.516], [4.264, 8.281, 10.481], [0.024, 10.211, 6.094], [8.512, 2.336, 12.833], [4.045, 9.175, 6.562], [4.726, 2.107, 11.147], [6.815, 3.069, 7.571], [0.403, 8.743, 5.572], [2.076, 5.134, 7.932], [9.358, 0.05, 8.784], [3.682, 5.298, 8.154], [0.218, 3.483, 5.379], [10.279, 6.094, 5.69], [7.656, 1.917, 5.453], [4.311, 6.684, 10.963], [9.256, 5.216, 10.26], [7.55, 4.636, 12.018], [0.84, 0.617, 12.196], [0.621, 7.326, 6.313], [3.933, 5.638, 9.738], [6.005, 2.461, 12.128], [5.088, 9.651, 10.222], [6.547, 9.366, 10.876], [2.228, 7.192, 6.102], [0.069, 8.59, 14.191], [4.264, 2.882, 6.263], [7.805, 0.562, 6.317], [8.265, 0.832, 7.862], [5.336, 0.039, 14.792], [5.203, 2.769, 9.706], [6.816, 4.999, 9.424], [6.435, 10.212, 6.313], [4.238, 3.925, 7.521], [0.292, 5.188, 10.688], [4.31, 6.599, 7.401], [1.098, 6.484, 10.14], [3.308, 7.849, 7.111], [0.102, 9.878, 11.433], [1.12, 7.806, 9.19], [9.976, 0.637, 10.128], [7.058, 3.302, 6.0], [8.023, 8.802, 10.611], [0.542, 5.063, 12.27], [5.545, 3.432, 5.384], [0.199, 7.421, 7.897], [6.248, 9.463, 13.932], [7.358, 3.863, 16.811], [4.303, 7.072, 20.942], [4.199, 3.668, 23.095], [0.317, 3.671, 24.57], [5.44, 8.855, 20.421], [1.828, 5.986, 13.441], [5.614, 5.423, 22.612], [3.085, 5.418, 22.807], [2.759, 0.167, 24.618], [2.212, 4.982, 19.422], [6.863, 1.917, 24.196], [0.561, 5.431, 20.394], [8.336, 5.419, 22.808], [6.864, 8.917, 24.196], [4.435, 3.916, 21.008], [9.565, 0.201, 20.99], [6.281, 1.385, 14.786], [8.008, 7.167, 24.619], [5.568, 3.671, 24.568], [5.612, 1.921, 22.61], [0.51, 1.727, 20.428], [1.614, 8.916, 24.197], [1.422, 7.447, 19.945], [10.154, 3.601, 20.822], [1.613, 5.417, 24.198], [4.2, 7.169, 23.097], [2.622, 6.581, 17.158], [6.124, 5.945, 15.035], [1.613, 1.918, 24.196], [0.318, 0.171, 24.569], [3.963, 8.762, 18.944], [9.451, 3.668, 23.096], [9.45, 7.17, 23.096], [0.317, 7.173, 24.572], [0.363, 1.922, 22.612], [1.659, 10.034, 17.458], [9.38, 8.54, 18.758], [6.113, 5.325, 16.904], [3.138, 6.777, 19.027], [3.086, 8.917, 22.808], [4.944, 5.782, 18.662], [5.731, 5.476, 20.511], [8.009, 0.167, 24.618], [1.209, 2.2, 15.885], [2.864, 10.466, 18.954], [7.45, 4.949, 19.746], [2.758, 7.165, 24.62], [3.085, 1.92, 22.806], [8.955, 8.336, 14.413], [8.335, 8.919, 22.808], [0.217, 0.772, 16.752], [2.759, 3.667, 24.621], [9.602, 7.042, 20.995], [9.449, 0.169, 23.094], [2.409, 2.005, 19.985], [4.536, 2.092, 20.255], [6.28, 2.377, 19.457], [4.199, 0.169, 23.095], [5.567, 0.172, 24.568], [0.364, 5.423, 22.613], [8.336, 1.919, 22.806], [5.567, 7.172, 24.571], [8.366, 6.669, 19.278], [0.364, 8.922, 22.612], [1.446, 10.235, 20.318], [3.274, 6.542, 12.223], [6.864, 5.417, 24.197], [5.614, 8.921, 22.613], [4.09, 1.406, 18.326], [6.807, 7.34, 20.466], [8.009, 3.667, 24.62], [10.49, 8.88, 20.424], [3.045, 8.919, 15.948], [4.38, 0.137, 20.913], [7.469, 9.213, 17.262], [6.682, 3.648, 14.357], [6.65, 9.867, 19.253], [2.166, 1.761, 13.668], [6.047, 1.943, 17.2], [9.993, 5.587, 18.732], [2.338, 4.512, 14.54], [0.467, 7.393, 17.232], [2.478, 4.161, 16.892], [0.994, 7.344, 14.753], [8.8, 3.526, 18.624], [6.865, 7.28, 13.457], [10.342, 1.679, 18.536], [5.392, 10.004, 16.344], [8.349, 0.371, 13.955], [7.369, 6.904, 17.532], [4.657, 3.853, 16.661], [7.559, 1.056, 20.618], [1.587, 1.628, 10.267], [3.336, 2.577, 11.763], [3.801, 0.276, 14.365], [8.711, 0.544, 16.349]]}, "structure_after_r2SCAN": {"cell_angstrom": [10.5, 10.5, 30.0], "elements": "O Si Si O O Si Si O O Si O O Si O O O O O Si O O O O O O O O O Si O O Si O O O Si Si O O O Si O O O Si O O Si O O Si Si Si O Si O O O O Si O O Si Si Si O Si Si O O O O O O Hf O Hf Hf O O O O Hf Hf O Hf O O O O O O Hf Hf O O Hf Hf O O Hf O O Hf Hf O O O O Hf Hf O O Hf O O Hf O O O O O Hf O O Hf O Hf O Hf O O O O Hf O O O Hf O O O O Hf Na O La Na O La La O O Na La O Na La O O La O O Na Na O O O", "tags": "011101000001011010001111010101010000000011110111101000111001010111011001112211222121221112221211221122122221111211211122121212111222221211221121111111111111111111111111", "positions_angstrom": [[0.079, 10.281, 7.731], [7.591, 2.954, 11.794], [7.594, 5.613, 10.669], [0.928, 3.853, 9.932], [1.404, 2.57, 7.527], [6.637, 3.335, 9.156], [5.028, 10.358, 7.096], [2.867, 2.865, 5.417], [10.083, 4.404, 7.751], [9.795, 4.608, 6.14], [2.537, 8.238, 8.5], [7.733, 2.673, 10.179], [1.362, 2.436, 5.906], [0.75, 9.849, 14.825], [4.536, 0.406, 11.006], [9.0, 10.304, 5.572], [8.134, 7.204, 10.935], [5.268, 10.115, 8.675], [1.043, 3.939, 8.327], [8.203, 4.44, 5.788], [8.604, 9.119, 9.135], [6.001, 6.297, 11.341], [8.981, 9.489, 11.752], [0.778, 9.01, 10.128], [4.459, 1.349, 6.792], [0.567, 8.529, 12.548], [0.972, 0.906, 5.516], [4.377, 8.212, 10.451], [0.024, 10.211, 6.094], [8.629, 2.242, 12.741], [4.045, 9.175, 6.562], [4.788, 2.038, 11.175], [6.815, 3.069, 7.571], [0.403, 8.743, 5.572], [2.076, 5.134, 7.932], [9.358, 0.05, 8.784], [3.682, 5.298, 8.154], [0.218, 3.483, 5.379], [10.279, 6.094, 5.69], [7.656, 1.917, 5.453], [4.485, 6.623, 10.902], [9.212, 5.186, 10.315], [7.579, 4.598, 12.037], [0.864, 0.499, 12.208], [0.621, 7.326, 6.313], [3.98, 5.591, 9.726], [6.052, 2.44, 12.156], [5.14, 9.624, 10.212], [6.611, 9.411, 10.832], [2.228, 7.192, 6.102], [0.354, 8.408, 14.141], [4.264, 2.882, 6.263], [7.805, 0.562, 6.317], [8.265, 0.832, 7.862], [5.627, -0.489, 14.719], [5.211, 2.709, 9.729], [6.834, 4.944, 9.374], [6.435, 10.212, 6.313], [4.238, 3.925, 7.521], [0.251, 5.19, 10.704], [4.31, 6.599, 7.401], [1.081, 6.471, 10.138], [3.308, 7.849, 7.111], [0.131, 9.793, 11.4], [1.129, 7.778, 9.179], [9.98, 0.604, 10.143], [7.058, 3.302, 6.0], [8.057, 8.781, 10.6], [0.617, 5.061, 12.273], [5.545, 3.432, 5.384], [0.199, 7.421, 7.897], [6.657, 9.056, 13.861], [7.727, 3.569, 16.773], [4.704, 6.625, 20.8], [4.632, 3.216, 22.952], [0.75, 3.219, 24.426], [5.841, 8.425, 20.264], [2.098, 5.773, 13.367], [6.048, 4.971, 22.469], [3.518, 4.966, 22.664], [3.192, -0.285, 24.475], [2.598, 4.54, 19.27], [7.296, 1.466, 24.052], [0.944, 4.988, 20.25], [8.769, 4.967, 22.664], [7.297, 8.465, 24.053], [4.863, 3.456, 20.86], [10.002, -0.246, 20.85], [6.324, 0.998, 14.598], [8.441, 6.715, 24.476], [6.001, 3.219, 24.424], [6.045, 1.469, 22.467], [0.946, 1.277, 20.307], [2.047, 8.464, 24.054], [1.836, 6.978, 19.905], [10.575, 3.151, 20.702], [2.047, 4.965, 24.055], [4.633, 6.717, 22.954], [2.938, 6.22, 17.071], [6.247, 5.727, 14.934], [2.046, 1.466, 24.052], [0.751, -0.281, 24.426], [4.33, 8.341, 18.808], [9.884, 3.216, 22.952], [9.883, 6.718, 22.953], [0.75, 6.721, 24.428], [0.796, 1.47, 22.469], [2.036, 9.741, 17.274], [9.821, 8.093, 18.604], [6.436, 4.968, 16.754], [3.515, 6.373, 18.931], [3.519, 8.465, 22.664], [5.303, 5.318, 18.515], [6.132, 5.033, 20.372], [8.442, -0.285, 24.475], [1.613, 1.876, 15.786], [3.283, 10.09, 18.745], [7.874, 4.525, 19.678], [3.191, 6.713, 24.477], [3.518, 1.468, 22.663], [9.321, 8.062, 14.619], [8.768, 8.467, 22.664], [0.56, 0.484, 16.645], [3.193, 3.216, 24.478], [9.99, 6.599, 20.851], [9.882, -0.283, 22.951], [2.84, 1.534, 19.831], [5.001, 1.647, 20.082], [6.736, 1.947, 19.292], [4.632, -0.283, 22.952], [6.0, -0.279, 24.425], [0.798, 4.971, 22.47], [8.769, 1.468, 22.662], [6.0, 6.72, 24.428], [8.746, 6.243, 19.142], [0.797, 8.47, 22.468], [1.859, 9.781, 20.098], [3.54, 6.397, 12.206], [7.297, 4.965, 24.054], [6.047, 8.47, 22.47], [4.526, 1.042, 18.144], [7.19, 6.895, 20.319], [8.443, 3.215, 24.477], [10.911, 8.433, 20.284], [3.3, 8.281, 15.847], [4.824, -0.294, 20.768], [7.929, 8.807, 17.087], [5.08, 3.68, 13.976], [7.082, 9.396, 19.123], [2.496, 1.038, 13.67], [6.482, 1.618, 16.969], [10.388, 5.149, 18.586], [2.746, 4.364, 14.467], [0.733, 6.866, 17.044], [2.837, 3.808, 16.816], [1.381, 7.203, 14.633], [9.145, 3.094, 18.555], [7.422, 6.906, 13.527], [10.715, 1.319, 18.44], [5.835, 9.585, 16.283], [8.516, 0.321, 13.842], [7.749, 6.501, 17.391], [5.01, 3.478, 16.347], [8.004, 0.588, 20.423], [1.454, 1.77, 10.471], [3.446, 2.483, 11.922], [4.067, -0.54, 14.301], [9.024, 0.316, 16.236]]}, "run_times": ["melt and quench of 2 cells with the learned potential PET-MAD, 64 runs (168 atoms): 3,001 to 10,819 s each on 4 vCPUs (AMD EPYC, Intel Xeon).", "r²SCAN relaxation, 126 runs (168 atoms): 140 to 1,086 s each on 16 vCPUs (AMD EPYC, Intel Xeon).", "HSE06 single point, 4 runs (168 atoms): 629 to 934 s each on 16 vCPUs (AMD EPYC, Intel Xeon)."]}